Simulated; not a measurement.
{"formula": "La2Rh2CuGe3", "space_group": "Amm2", "property": "Bader charges", "method": {"name": "r²SCAN, with Bader's analysis of the density", "program": "our DFT code", "known_error": "In our tests on over 100 crystals, our DFT code's and VASP's mean charges of an element differed by 0.01 e in the median, and by about 0.3 e at most, in perchlorates, where our DFT code's match a calculation with all the electrons."}, "notes": ["Sites are numbered by element in the order of the structure's list, and are given only where an element's atoms differ by 0.05 e or more.", "A Bader charge is not an oxidation state: in a salt it's usually smaller, and in an alloy it also counts how the atoms share the space.", "Our own script averages the atoms' charges, and gives any maximum of the density on a bond between two like atoms of a non-metal or metalloid to those atoms.", "Electrons between the atoms, as in an electride, count as an atom's unless the density has a maximum there."], "values": {"mean_charges_e": {"La": 1.54, "Rh": -0.65, "Cu": -0.49, "Ge": -0.43}, "charges_of_unlike_sites_e": {"Ge1": -0.19, "Ge2": -0.12, "Ge3": -0.99}, "mean_basin_volumes_Å3": {"La": 21.8, "Rh": 18.8, "Cu": 18.4, "Ge": 19.5}}, "structure": {"cell": {"a": 4.208, "b": 4.226, "c": 17.781}, "sites": [["La", "2a", 0, 0, 0], ["La", "2b", 0.5, 0, 0.2108], ["Rh", "2a", 0, 0, 0.3539], ["Rh", "2b", 0.5, 0, 0.8543], ["Cu", "2a", 0, 0, 0.639], ["Ge", "2a", 0, 0, 0.779], ["Ge", "2b", 0.5, 0, 0.4273], ["Ge", "2b", 0.5, 0, 0.5744]], "relaxed_in": "r²SCAN", "starting_structure": "a calculated one, made by putting other elements into a structure from the Materials Project or the Crystallography Open Database and relaxing it with the learned potential PET-OMat"}, "ground_state": {"method": "r²SCAN", "program": "our DFT code", "energy_above_hull_meV_per_atom": 0, "magnetic_order": "none"}, "run_times": {"this_property": ["Our DFT code, r²SCAN single point with Bader charges (8 atoms, 540 k-points, spin-polarised): 87 s on 16 vCPUs (AMD EPYC)."]}}